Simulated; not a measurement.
{"formula": "C17H15NO3", "space_group": "P-1", "property": "orbital make-up of the electronic states", "method": {"name": "r²SCAN+rVV10, with Löwdin's projections of the states", "program": "our DFT code", "known_error": "In our tests on 61 crystals, our DFT code and VASP agreed within 0.05 eV on a centre and 1 point on a share nine times in ten, but another choice of orbitals often changes a share by 10 to 60% of itself, and typically moves a centre by 0.1 eV, or by 0.3 for an early metal's d and 0.7 for a metal's p."}, "notes": ["Our DFT code projects the states on free atoms' orbitals, made orthogonal by Löwdin's method, and our own script averages over energy, so counts and shares are approximate.", "A shell's centre is the mean energy of the middle 80% of its filled states, over all its element's atoms, and its marks are the means around their 10% and 90% points. Its count includes its share of the bonds, so a formally empty shell has one too.", "Energies are from the valence-band top, and states are counted down to −12 eV. A shell may have gaps between its marks, so its centre is a mean and needn't be a level. Weight in a distant band can pull a mark far out, and the centre too.", "The shares of the highest filled and the lowest empty state are means over any states that are degenerate with them. Those within 0.3 eV can differ, since a flatter band nearby can outweigh that state.", "The rest of the states lies in shells that aren't named, such as most elements' outer s, or in no orbital, as between the atoms.", "The remaining notes are on the crystal's structure and ground state.", "In a crystal of molecules, the gap in r²SCAN+rVV10 was typically 35 to 45% narrower than by G₀W₀ in our tests."], "caution": "Some of these results are doubtful; see the notes after them.", "structure": {"cell": {"a": 7.779, "b": 8.216, "c": 12.362, "alpha": 106.58, "beta": 89.87, "gamma": 118.26}, "sites": [["C", "2i", 0.0014, 0.0507, 0.3455], ["C", "2i", 0.0685, 0.3388, 0.5501], ["C", "2i", 0.1067, 0.7486, 0.5244], ["C", "2i", 0.1399, 0.8908, 0.6287], ["C", "2i", 0.175, 0.1376, 0.4208], ["C", "2i", 0.169, 0.4365, 0.2333], ["C", "2i", 0.1745, 0.2837, 0.148], ["C", "2i", 0.2129, 0.2851, 0.5234], ["C", "2i", 0.1958, 0.6014, 0.2116], ["C", "2i", 0.2073, 0.2974, 0.041], ["C", "2i", 0.2288, 0.6159, 0.1024], ["C", "2i", 0.2361, 0.4646, 0.0151], ["C", "2i", 0.2742, 0.4864, 0.9071], ["C", "2i", 0.2872, 0.7968, 0.9746], ["C", "2i", 0.2981, 0.6517, 0.8878], ["C", "2i", 0.314, 0.9732, 0.7163], ["C", "2i", 0.4035, 0.3816, 0.6026], ["H", "2i", -0.0233, 0.9403, 0.2648], ["H", "2i", 0.0957, 0.4529, 0.6297], ["H", "2i", 0.1433, 0.4231, 0.3174], ["H", "2i", 0.1555, 0.1558, 0.1667], ["H", "2i", 0.191, 0.7195, 0.276], ["H", "2i", 0.2165, 0.7038, 0.5038], ["H", "2i", 0.2138, 0.1826, 0.9742], ["H", "2i", 0.2848, 0.0928, 0.3998], ["H", "2i", 0.2856, 0.3724, 0.8425], ["H", "2i", 0.3052, 0.9301, 0.9644], ["H", "2i", 0.3282, 0.6759, 0.8066], ["H", "2i", 0.3858, 0.3188, 0.6717], ["H", "2i", 0.459, 0.5381, 0.6421], ["H", "2i", 0.4418, 0.0224, 0.25], ["H", "2i", 0.5164, 0.362, 0.5575], ["O", "2i", 0.2581, 0.9249, 0.1597], ["O", "2i", 0.3382, 0.0883, 0.8109], ["O", "2i", 0.4402, 0.9089, 0.685], ["N", "2i", 0.2575, 0.7811, 0.0785]], "relaxed_in": "r²SCAN+rVV10", "starting_structure": "a measured one from the Crystallography Open Database"}, "values": {"filled_shells": {"C 2p": {"electrons_per_atom": 2.8, "centre_eV": -4.99, "lower_mark_eV": -9.6, "upper_mark_eV": -1.3}, "H 1s": {"electrons_per_atom": 0.7, "centre_eV": -5.91, "lower_mark_eV": -10.2, "upper_mark_eV": -3.2}, "O 2p": {"electrons_per_atom": 4.6, "centre_eV": -3.7, "lower_mark_eV": -8.1, "upper_mark_eV": -1.0}, "N 2p": {"electrons_per_atom": 2.6, "centre_eV": -7.16, "lower_mark_eV": -11.4, "upper_mark_eV": -2.8}}, "shares_within_0.3_eV_of_the_valence_band_top_percent": {"C 2p": 61, "O 2p": 29, "N 2p": 9, "the rest": 1}, "shares_within_0.3_eV_of_the_conduction_band_bottom_percent": {"C 2p": 73, "N 2p": 16, "O 2p": 7, "H 1s": 1, "the rest": 4}, "shares_of_the_highest_filled_state_percent": {"C 2p": 64, "O 2p": 25, "N 2p": 9, "the rest": 1}, "shares_of_the_lowest_empty_state_percent": {"C 2p": 71, "N 2p": 17, "O 2p": 7, "H 1s": 1, "the rest": 4}}, "ground_state": {"method": "r²SCAN+rVV10", "program": "our DFT code", "energy_above_hull_meV_per_atom": 209, "magnetic_order": "none"}, "notes_on_the_results": {"notes": ["What a shell has below the lowest energy that is counted, as in the 2s bands of N, O and F, is left out, so its count can be short. That limit may run through a band here, so the marks and centres of H 1s and N 2p may depend on it.", "The remaining notes are on the crystal's structure and ground state.", "Its volume ends 8% smaller than in the measured structure from which it began. The calculation leaves out thermal and zero-point expansion."]}, "run_times": {"this_property": ["Our DFT code, r²SCAN+rVV10 single point with density of states (72 atoms, 48 k-points, 320-point k-mesh for the density of states): 10 min on 16 vCPUs (Intel Xeon)."]}}